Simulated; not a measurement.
{"fragment": "CHC(O)CO", "formula": "C3HO2", "face": "Cu(111)", "about": "Part of a network of reactions for the thermal atomic layer deposition of Cu on itself. The slab was cut from the crystal at rev-vdW-DF2's lattice (a = 3.608 Å), and is 6.2 Å thick, with its lowest 50% of atoms held. In rev-vdW-DF2's tests of this slab with Cl, CO and an adatom, a finer k-mesh than the energies' moved an energy of adsorption by up to 0.02 eV (1.4%), a wider cell (where the site was the same) by 0.03 eV (2.2%), and more held layers by 0.04 eV (3.0%), where the percentages are of those energies' mean size.", "method": "Plane-wave PAW DFT. rev-vdW-DF2 made the structures and vibrations, from starts that learned potentials proposed, and r²SCAN+rVV10, optB88-vdW and RPBE are single points on those structures. optB88-vdW is close kin to rev-vdW-DF2, so their agreement shows little, and RPBE has no dispersion, so it binds large fragments too weakly. A star marks what is adsorbed. Each fragment is alone in its cell on a clean face, where a film that grows is crowded and rough. Energies are electronic, with no zero-point energy unless they say so. The slab is Cu64, with its lowest 32 atoms held, in a cell of 0.90 nm² by 22.5 Å, with a dipole correction. Its k-mesh is 2×2 shifted for structures and 4×4 shifted for energies, which are extrapolated from a Gaussian smearing of 0.2 eV. Each energy had a search for lower electronic states. rev-vdW-DF2's also tested for a magnet, and the other methods have spin only where it found one. Free molecules and solids were relaxed in rev-vdW-DF2 too, in cells and meshes of their own, and each method has one cutoff for them and the slab. Atoms count as bonded within 1.22 times the sum of their covalent radii plus 0.1 Å, and hollows of different stacking aren't told apart. Wavenumbers are with the slab held still, so by the reduced mass the stretch of a bond to one of its atoms is too low, by up to about half where that atom is much the lighter.", "search": "The learned potential PET-MAD relaxed 112 starts, which were made by docking it at random sites. It then tried 96 changes to the lowest. Another learned potential relaxed 144 more starts. DFT relaxed 5 of the proposed structures.", "known_errors": ["Against 9 binding energies of H, O and small molecules on Ru, Rh and Ir, derived from measurements, the mean absolute error was 0.33 eV (29% of the mean size) in rev-vdW-DF2, 0.49 (43%) in r²SCAN+rVV10, 0.33 (29%) in optB88-vdW and 0.29 (25%) in RPBE. In rev-vdW-DF2, all of them were too strong. RPBE's error is mostly that of NH₃ and two alkanes, which it binds too weakly or not at all. In rev-vdW-DF2, 7 differences between them of over 0.2 eV (0.61 on average) were 25% off, and 100% had the right sign. So rev-vdW-DF2 missed our pass mark (0.2 eV and 25%, with differences under 50% off and 85% right in sign). Trends between faces are barely tested. No measured case had a halogen, a precursor or a large ligand, or was on Mo or a compound.", "A random 75 early fragments were searched again, about three times as hard and from another seed. In rev-vdW-DF2 that found a state over 0.1 eV lower (3% of a mean formation energy) in 6 of them, by at most 0.8 eV. The larger ones among them had had about 50 to 65 starts on PET-MAD, where later ones have 112."], "first_starts_that_became_something_else_on_PET-MAD": {"CHCO* + CO*": 4, "cyclo[C(O)CHOC]*": 1}, "formation_energy_eV": {"reaction": "3 CH4(g) + 2 H2O(g) → CHC(O)CO* + 7.5 H2(g)", "rev-vdW-DF2": 6.28, "r²SCAN+rVV10": 6.72, "optB88-vdW": 6.15, "RPBE": 7.4, "range": "1.25 eV, 19% of their mean size (0.57 eV without RPBE)", "signs": "agree"}, "in_rev-vdW-DF2": {"bonded": "C to 3 Cu; C to 1 Cu", "bonds_to_the_slab_Å": {"C1–Cu(s)": [1.99, 2.02, 2.26], "C5–Cu(s)": [1.99]}, "own_bonds_Å": {"C1–H2": 1.11, "C1–C3": 1.45, "C3–O4": 1.21, "C3–C5": 1.61, "C5–O6": 1.18}, "bader_charge_e": -0.67, "bader_charges_e": {"C1": -0.45, "H2": 0.04, "C3": 0.96, "O4": -1.04, "C5": 0.86, "O6": -1.04}, "work_function_eV": {"clean": 5.02, "with_it": 5.85}, "d_band_centre_of_the_bonded_atoms_when_clean_eV": -2.44, "largest_move_of_a_slab_atom_Å": 0.11, "wavenumbers_cm-1": "29 41 73 202 249 295 305 340 497 593 617 651 744 1008 1166 1654 1758 2842", "poses_and_their_eV_above_it_on_the_structures_mesh": [["C to 3 Cu; C to 1 Cu", 0.0], ["C to 3 Cu; C to 1 Cu", 0.03], ["C to 2 Cu; C to 1 Cu (×2); O to 2 Cu", 0.32]], "structure_Å": "C1 0.00 0.00 1.50; H2 0.86 -0.46 2.03; C3 -0.76 0.68 2.53; O4 -0.47 0.91 3.68; C5 -2.24 1.14 2.06; O6 -3.15 1.33 2.80; Cu(s) -1.07 -0.90 0.09; Cu(s) 1.48 -0.83 0.02; Cu(s) 0.25 1.39 0.06; Cu(s) -2.37 1.39 0.09"}, "run_times": ["a search for a fragment's poses with the learned potential PET-MAD (70 atoms): 875 s on 16 vCPUs (Intel Xeon).", "relaxations with a learned potential, and not DFT (70 atoms): 32 s on one shared H100.", "rev-vdW-DF2 relaxation of a slab, 6 runs (64 to 70 atoms): 33 to 219 s each on 16 vCPUs (AMD EPYC, Intel Xeon).", "rev-vdW-DF2 single point on a slab, with a search for lower electronic states, 3 runs (64 to 70 atoms): 61 to 1,749 s each on 16 vCPUs (AMD EPYC, Intel Xeon).", "r²SCAN+rVV10 single point on a slab, with a search for lower electronic states, 2 runs (64 to 70 atoms): 156 to 537 s each on 16 vCPUs (AMD EPYC, Intel Xeon).", "optB88-vdW single point on a slab, with a search for lower electronic states, 2 runs (64 to 70 atoms): 51 to 87 s each on 16 vCPUs (AMD EPYC, Intel Xeon).", "RPBE single point on a slab, with a search for lower electronic states, 2 runs (64 to 70 atoms): 42 to 68 s each on 16 vCPUs (AMD EPYC, Intel Xeon).", "rev-vdW-DF2 force constants of an adsorbate by finite differences in the DFT code (70 atoms): 394 s on 16 vCPUs (AMD EPYC)."]}